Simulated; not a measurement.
{"formula": "C17H9ClN2O2", "space_group": "P-1", "property": "Bader charges", "method": {"name": "r²SCAN+rVV10, with Bader's analysis of the density", "program": "our DFT code", "known_error": "In our tests on over 100 crystals, our DFT code's and VASP's mean charges of an element differed by 0.01 e in the median, and by about 0.3 e at most, in perchlorates, where our DFT code's match a calculation with all the electrons."}, "notes": ["Sites are numbered by element in the order of the structure's list, and are given only where an element's atoms differ by 0.05 e or more.", "A Bader charge is not an oxidation state: in a salt it's usually smaller, and in an alloy it also counts how the atoms share the space.", "Our own script averages the atoms' charges, and gives any maximum of the density on a bond between two like atoms of a non-metal or metalloid to those atoms.", "The remaining notes are on the crystal's structure and ground state.", "In a crystal of molecules, the gap in r²SCAN+rVV10 was typically 35 to 45% narrower than by G₀W₀ in our tests."], "structure": {"cell": {"a": 7.807, "b": 8.083, "c": 12.512, "alpha": 71.87, "beta": 77.69, "gamma": 59.72}, "sites": [["C", "2i", 0.009, 0.3896, 0.3025], ["C", "2i", 0.0434, 0.7506, 0.6303], ["C", "2i", 0.0742, 0.4228, 0.6736], ["C", "2i", 0.1173, 0.1076, 0.7236], ["C", "2i", 0.119, 0.3047, 0.1155], ["C", "2i", 0.1739, 0.714, 0.5337], ["C", "2i", 0.2024, 0.3899, 0.5739], ["C", "2i", 0.2434, 0.0608, 0.6266], ["C", "2i", 0.2488, 0.5389, 0.5041], ["C", "2i", 0.2843, 0.2029, 0.5513], ["C", "2i", 0.2999, 0.2734, 0.0388], ["C", "2i", 0.3359, 0.3367, 0.1995], ["C", "2i", 0.3383, 0.7706, 0.0692], ["C", "2i", 0.3428, 0.2376, 0.933], ["C", "2i", 0.3862, 0.7343, 0.962], ["C", "2i", 0.4309, 0.2886, 0.0902], ["C", "2i", 0.4735, 0.7828, 0.1194], ["H", "2i", 0.019, 0.1093, 0.3479], ["H", "2i", 0.0845, -0.0045, 0.7842], ["H", "2i", 0.2121, 0.8274, 0.4817], ["H", "2i", 0.1999, 0.7821, 0.1153], ["H", "2i", 0.2397, 0.2273, 0.8927], ["H", "2i", 0.307, 0.9133, 0.615], ["H", "2i", 0.2853, 0.7187, 0.9234], ["H", "2i", 0.3442, 0.5116, 0.4279], ["H", "2i", 0.3777, 0.1765, 0.4743], ["O", "2i", 0.0253, 0.7053, 0.8963], ["O", "2i", 0.4004, 0.3592, 0.2706], ["N", "2i", 0.0335, 0.2814, 0.7469], ["N", "2i", 0.1467, 0.3487, 0.2083], ["Cl", "2i", 0.4106, 0.8259, 0.2533]], "relaxed_in": "r²SCAN+rVV10", "starting_structure": "a measured one from the Crystallography Open Database"}, "values": {"mean_charges_e": {"C": 0.26, "H": 0.09, "O": -1.21, "N": -1.29, "Cl": -0.25}, "charges_of_unlike_sites_e": {"C1": 0.38, "C2": -0.01, "C3": 0.54, "C4": 0.6, "C5": 1.48, "C6": -0.03, "C7": 0.0, "C8": -0.03, "C9": -0.02, "C10": -0.04, "C11": -0.03, "C12": 1.47, "C13": 0.02, "C14": 0.05, "C15": 0.0, "C16": -0.03, "C17": 0.05, "H1": 0.07, "H2": 0.07, "H3": 0.04, "H4": 0.13, "H5": 0.13, "H6": 0.08, "H7": 0.14, "H8": 0.1, "H9": 0.08}, "mean_basin_volumes_Å3": {"C": 9.8, "H": 6.1, "O": 18.9, "N": 13.4, "Cl": 29.8}}, "ground_state": {"method": "r²SCAN+rVV10", "program": "our DFT code", "energy_above_hull_meV_per_atom": 276, "magnetic_order": "none"}, "notes_on_the_results": {"notes": ["The basins leave out 2% of the cell, where the density is under 0.001 electrons per bohr³.", "The remaining notes are on the crystal's structure and ground state.", "Its volume ends 7% smaller than in the measured structure from which it began. The calculation leaves out thermal and zero-point expansion."]}, "run_times": {"this_property": ["Our DFT code, r²SCAN+rVV10 single point with Bader charges (62 atoms, 75 k-points): 42 s on 16 vCPUs (AMD EPYC)."]}}